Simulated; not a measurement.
{"material": "amorphous Ta₆₆Nb₁₈Zr₁₁La₅ oxide", "family": "optical oxide films and glasses", "design": {"base": "Ta", "second": "Zr", "second_percent": 11, "third": "La", "third_percent": 5, "fourth": "Nb", "fourth_percent": 18}, "nominal_atomic_percent": {"La": 1.47, "Nb": 5.3, "O": 70.54, "Ta": 19.44, "Zr": 3.24}, "method": "One cell of this glass, which learned potentials quenched from the melt and DFT then relaxed. One cell's values scatter about the glass's. Springs kept the hot anions from pairing. So fast a quench leaves more disorder than a real glass has, and the composition may really crystallise or unmix. VASP then calculated the cells in r²SCAN+rVV10 at one k-point, without spin. A cell counts as relaxed if no force is over 0.15 eV/Å. A learned potential proposes how the ions follow a strain or a field, and directions in which it slides are pinned. That can leave one cell's modulus a fifth too high. The moduli are Voigt's averages, an upper bound. Neighbours are counted within 1.32 times the cation's usual distance to its three nearest anions, and their means are over the cations. The mean bond length averages each kind of bond's median. The formation energy is from the elements' crystals and molecules, whose runs had their own cutoff and k-meshes, with no correction. The electrons' responses are plain r²SCAN's. The spectrum is of independent electrons on a finer mesh, with the empty bands raised by HSE06's shift. Tauc's line is fitted where α is 30,000 to 200,000 per cm, and no gap is given where it ends well below the cells' lowest transitions. The index is at 633 nm, from ε∞ in a finite field, with that spectrum's dispersion.", "check_against_measurements": {"summary": "Against measurements on dense films and bulk glasses of oxides and oxynitrides, this method's mean error, and its root-mean-square error in a change, were: density 1% low and 5% (45 cases); Young's modulus 18% low and 21% (29 cases); index 1% high and 3% (34 cases); dielectric constant κ 3% low and 37% (76 cases); Tauc gap 13% low and 23% (31 cases, and 1 with no value). Over amorphous materials of all sorts, they were 1% high and 2% for 50 bond lengths, and 1% high and 13% for 53 coordination numbers. No formation energy or thermal conductivity was compared.", "properties": {"density": {"bar": "met", "least_change_taken_as_resolved": "12%"}, "Young's modulus": {"bar": "missed, with an error in a change of 21% (23% among films), against a bar of 11% and 64% for predicting no change", "least_change_taken_as_resolved": "26%"}, "refractive index": {"bar": "missed, with an error in a change of 4.1% among films, against a bar of 3.5% and 19% for predicting no change", "least_change_taken_as_resolved": "7%"}, "dielectric constant κ": {"bar": "missed, with an error in a change of 37% (45% among films), against a bar of 15% and 90% for predicting no change", "least_change_taken_as_resolved": "57%"}, "Tauc gap": {"bar": "missed, with an error in a change of 23%, against a bar of 9% and 39% for predicting no change", "least_change_taken_as_resolved": "26%"}, "mean bond length": {"bar": "missed, with an error in a change of 2.7% among films, against a bar of 2% and 22% for predicting no change", "least_change_taken_as_resolved": "4%"}, "mean coordination number": {"bar": "missed, with an error in a change of 13% (15% among films), against a bar of 10% and 69% for predicting no change", "least_change_taken_as_resolved": "17%"}}}, "atoms_in_the_cell": {"La": 2, "Nb": 5, "O": 69, "Ta": 19, "Zr": 3}, "density_g_per_cm3": 7.584, "youngs_modulus_gpa": 119.951, "mean_coordination": 6.414, "mean_bond_length_angstrom": 2.063, "formation_energy_ev_per_atom": -3.132, "bulk_modulus_gpa": 118.946, "shear_modulus_gpa": 45.029, "failures": [], "structure_from_the_learned_potential": {"cubic_cell_side_angstrom": 10.914, "positions_angstrom": {"La": [[0.327, 3.018, 8.52], [9.703, 6.998, 10.71]], "Nb": [[3.166, 2.717, 5.55], [7.603, 3.443, 9.219], [2.805, 8.209, 5.823], [5.61, 10.084, 1.62], [8.453, 0.375, 5.535]], "O": [[3.038, 4.298, 1.588], [10.835, 2.787, 2.726], [7.228, 0.177, 1.573], [4.844, 10.763, 10.836], [3.807, 1.865, 8.579], [1.812, 2.831, 6.668], [1.224, 9.44, 6.687], [6.324, 10.226, 8.12], [7.386, 6.407, 3.41], [7.377, 7.765, 6.185], [8.617, 1.665, 4.109], [4.389, 8.02, 6.716], [6.031, 2.469, 8.142], [8.833, 2.013, 1.209], [5.131, 0.039, 3.213], [6.246, 2.827, 4.09], [9.819, 0.791, 9.315], [1.801, 6.463, 2.305], [10.266, 0.922, 6.338], [2.229, 9.779, 10.6], [8.24, 4.691, 5.455], [4.302, 3.714, 6.617], [6.434, 8.525, 2.851], [3.145, 9.805, 4.852], [4.097, 6.829, 1.519], [6.968, 0.961, 6.34], [10.299, 10.839, 3.992], [10.106, 5.623, 1.834], [3.577, 9.45, 2.013], [7.4, 1.725, 10.064], [8.574, 4.289, 10.636], [3.224, 6.939, 4.497], [1.29, 0.612, 8.58], [3.886, 10.355, 8.354], [4.287, 5.836, 8.237], [0.606, 5.546, 4.442], [3.104, 4.108, 4.215], [5.698, 8.456, 0.494], [9.366, 8.297, 2.904], [10.519, 3.28, 5.385], [2.49, 4.383, 8.899], [1.467, 10.759, 2.29], [6.419, 7.775, 8.703], [10.723, 5.157, 7.412], [5.691, 5.533, 5.419], [7.776, 9.885, 4.51], [5.349, 5.261, 2.798], [1.814, 1.338, 4.469], [1.267, 6.693, 10.253], [9.59, 6.935, 4.896], [0.395, 8.194, 1.332], [0.857, 8.462, 3.872], [9.864, 10.508, 1.045], [8.798, 7.045, 8.561], [7.422, 6.529, 0.659], [6.425, 4.808, 8.386], [8.014, 9.595, 9.998], [3.458, 1.753, 2.602], [9.024, 9.809, 6.859], [0.153, 3.543, 10.884], [1.913, 7.003, 7.197], [2.682, 1.81, 0.018], [8.904, 3.179, 8.064], [3.542, 7.69, 9.778], [4.803, 3.677, 10.418], [7.992, 3.886, 2.599], [5.783, 2.427, 1.528], [4.279, 1.106, 5.925], [10.26, 9.059, 8.841]], "Ta": [[6.105, 6.912, 1.807], [7.989, 7.993, 4.333], [5.258, 0.828, 7.517], [8.654, 0.411, 10.66], [10.807, 9.79, 2.471], [10.118, 5.097, 5.715], [10.893, 10.348, 7.649], [6.797, 4.611, 4.217], [3.141, 10.884, 3.284], [9.83, 3.75, 1.26], [4.514, 3.835, 8.558], [3.922, 2.793, 1.067], [7.303, 2.076, 2.545], [0.052, 6.909, 3.22], [8.159, 8.712, 8.239], [3.357, 5.592, 3.056], [10.896, 1.789, 4.293], [2.798, 0.37, 9.693], [2.458, 6.312, 8.813]], "Zr": [[5.121, 9.077, 9.492], [5.908, 6.498, 7.144], [2.446, 7.949, 0.731]]}}, "structure_relaxed_by_dft": {"cubic_cell_side_angstrom": 10.677, "positions_angstrom": {"La": [[0.205, 2.817, 8.275], [9.583, 7.337, 10.629]], "Nb": [[3.146, 2.626, 5.1], [7.27, 3.456, 9.186], [2.684, 8.275, 5.818], [5.464, 9.741, 1.243], [8.391, 0.405, 5.487]], "O": [[2.937, 4.377, 1.651], [10.653, 2.956, 3.006], [7.194, 10.616, 1.36], [4.901, 10.487, 10.236], [3.637, 1.783, 8.365], [1.496, 2.762, 6.038], [1.313, 9.601, 6.443], [6.133, 9.748, 7.782], [7.222, 6.204, 3.146], [6.869, 7.758, 5.84], [8.486, 1.778, 4.215], [4.261, 7.902, 6.802], [5.856, 2.356, 8.083], [8.733, 1.768, 1.387], [5.343, 0.269, 2.867], [6.063, 2.636, 4.092], [9.596, 0.644, 8.968], [1.771, 6.315, 2.562], [10.067, 1.072, 6.366], [2.577, 9.291, 10.239], [7.471, 4.971, 5.673], [4.267, 3.451, 6.34], [6.301, 8.282, 2.546], [3.371, 9.609, 4.593], [4.064, 6.751, 1.655], [6.91, 0.927, 6.34], [10.231, 0.188, 3.95], [9.911, 5.528, 1.944], [3.709, 9.374, 1.915], [7.386, 1.642, 9.825], [8.159, 4.065, 0.045], [3.048, 6.967, 4.571], [1.294, 0.582, 8.693], [3.694, 10.125, 7.994], [3.775, 5.516, 7.54], [0.381, 5.612, 4.882], [2.73, 4.21, 4.204], [5.472, 8.097, 0.188], [9.204, 8.126, 2.771], [9.809, 3.565, 5.636], [2.324, 4.014, 8.775], [1.648, 10.612, 2.195], [6.18, 7.269, 8.361], [0.191, 5.187, 7.635], [5.092, 5.542, 4.679], [7.671, 9.824, 4.253], [5.325, 4.787, 2.349], [1.881, 1.17, 4.354], [1.076, 6.349, 10.117], [9.132, 6.882, 4.864], [0.614, 8.093, 1.366], [0.774, 8.399, 3.944], [9.808, 10.071, 0.916], [8.703, 6.77, 7.586], [7.394, 6.441, 0.342], [6.053, 4.729, 8.166], [8.036, 9.159, 9.574], [3.675, 2.13, 3.037], [8.922, 9.53, 6.783], [0.019, 3.263, 0.008], [1.698, 7.148, 7.046], [3.051, 1.66, 0.377], [8.638, 3.636, 8.044], [3.347, 6.994, 9.473], [4.752, 3.765, 10.2], [7.875, 3.681, 2.715], [5.932, 2.396, 1.39], [4.293, 0.997, 5.662], [10.602, 8.629, 8.797]], "Ta": [[6.065, 6.592, 1.539], [7.678, 7.918, 4.049], [5.146, 0.734, 7.291], [8.526, 0.263, 10.455], [0.094, 9.678, 2.571], [9.577, 5.34, 6.172], [0.026, 10.056, 7.708], [6.645, 4.407, 4.011], [3.32, 0.157, 3.22], [9.592, 3.629, 1.401], [4.264, 3.709, 8.308], [4.081, 3.036, 1.215], [7.103, 1.666, 2.595], [0.03, 6.696, 3.366], [7.685, 8.336, 7.784], [3.48, 5.615, 3.236], [0.096, 2.052, 4.634], [2.919, 0.37, 9.624], [1.958, 5.923, 8.438]], "Zr": [[4.651, 8.536, 8.926], [5.58, 6.12, 6.655], [2.404, 7.502, 0.641]]}}, "run_times": ["melt and quench on the learned potential PET-MAD-S 1.6 (with VASP's single points, to correct its pressure), 6 runs (98 to 102 atoms): 4,207 to 4,704 s each on 4 vCPUs (Intel Xeon).", "r²SCAN+rVV10 relaxation in VASP, 6 runs (98 to 102 atoms): 489 to 4,031 s each on 16 vCPUs (AMD EPYC, Intel Xeon).", "r²SCAN response to a field in VASP, 4 runs (98 to 102 atoms): 2,615 to 5,898 s each on 16 vCPUs (AMD EPYC, Intel Xeon).", "r²SCAN response to a field in VASP (again, by damped steps, as the Born charges had missed their sum rule) (98 atoms): 4,809 s on 16 vCPUs (AMD EPYC).", "r²SCAN+rVV10 force constants in VASP, 4 runs (98 to 102 atoms): 581 to 714 s each on 16 vCPUs (AMD EPYC, Intel Xeon).", "r²SCAN+rVV10 elastic constants in VASP, 6 runs (98 to 102 atoms): 1,076 to 1,743 s each on 16 vCPUs (AMD EPYC).", "HSE06 levels in VASP, 4 runs (98 to 102 atoms): 313 to 521 s each on 16 vCPUs (AMD EPYC, Intel Xeon).", "r²SCAN optical spectrum in VASP, 4 runs (98 to 102 atoms): 693 to 1,307 s each on 16 vCPUs (AMD EPYC)."]}